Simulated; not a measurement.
{"series": "Capture at the levels of Nb_Si in SiGe, ordered as zinc blende (the real alloy is random)", "what_changes": "the charge", "about": "These values are gathered from the members' own records, and the series may have further members that aren't given here. A pair of members is compared in the methods that have both. The methods disagree on it if two put it in opposite orders, each by more than any stated margin, and it's otherwise too close to tell if one is within that margin. Signs are counted likewise. A percentage is null where the mean size is within the margin. Agreement between methods doesn't show that they're right.", "quantities": [{"quantity": "the level above the valence band, in eV", "methods_and_checks": ["DFT, in supercells of 120 to 224 sites, with the screened hybrid HSE06, r²SCAN with 1/ε∞ of exact exchange (DD-r²SCAN), the middle-range hybrid HISS and plain r²SCAN. Each has its own band edges and its own curves, along the line between the two charges' minima. A small v is a vacancy. HSE06's levels passed their lab check, missing 55 measured ones, mostly in Si, Ge and GaN, by 0.13 eV on average (10% of the gap), while HISS's and r²SCAN's failed it. HSE06's differences within a host missed by 0.14 eV, nearly their own mean size, its only three in oxides were about 0.4 eV too shallow, and no gate oxide or silicon nitride was checked."], "members": [{"member": "(+1/0)", "note": "Its own record has further notes. It's outside the gap in DD-r²SCAN, HISS and r²SCAN.", "HSE06": 0.12, "DD-r²SCAN": 0.0, "HISS": -0.05, "r²SCAN": -0.06}, {"member": "(0/-1)", "HSE06": 0.45, "DD-r²SCAN": 0.39, "HISS": 0.6, "r²SCAN": 0.25}], "agreement": {"margin": 0.03, "all methods": {"on_each_pair's_order": {"disagree": 0}}, "DD-r²SCAN against HSE06": {"on_each_member's_sign": {"disagree": 0}, "on_each_pair's_order": {"disagree": 0}, "mean_difference": -0.09, "mean_absolute_difference_as_percent_of_the_mean_size": 31.6, "mean_absolute_difference_in_changes_between_members_as_percent_of_their_mean_size": 18.2}, "HISS against HSE06": {"on_each_pair's_order": {"disagree": 0}, "mean_difference": -0.01, "mean_absolute_difference_as_percent_of_the_mean_size": 56.1, "mean_absolute_difference_in_changes_between_members_as_percent_of_their_mean_size": 97.0}, "r²SCAN against HSE06": {"on_each_pair's_order": {"disagree": 0}, "mean_difference": -0.19, "mean_absolute_difference_as_percent_of_the_mean_size": 66.7, "mean_absolute_difference_in_changes_between_members_as_percent_of_their_mean_size": 6.1}}}, {"quantity": "the mean of the two charges' relaxation energies, in eV", "methods_and_checks": ["DFT, in supercells of 120 to 224 sites, with the screened hybrid HSE06, r²SCAN with 1/ε∞ of exact exchange (DD-r²SCAN), the middle-range hybrid HISS and plain r²SCAN. Each has its own band edges and its own curves, along the line between the two charges' minima. A small v is a vacancy. These missed their lab check: 20 in HSE06, mostly in GaN, were too large by 0.17 eV on average (53% of their mean), as an offset and not a factor, though changes within a host were good to 28%."], "members": [{"member": "(+1/0)", "note": "Its own record has further notes.", "HSE06": 0.32, "DD-r²SCAN": 0.3, "HISS": 0.32, "r²SCAN": 0.28}, {"member": "(0/-1)", "HSE06": 0.03, "DD-r²SCAN": 0.03, "HISS": 0.03, "r²SCAN": 0.03}], "agreement": {"margin": 0.03, "all methods": {"on_each_member's_sign": {"disagree": 0}, "on_each_pair's_order": {"disagree": 0}}, "DD-r²SCAN against HSE06": {"on_each_member's_sign": {"disagree": 0}, "on_each_pair's_order": {"disagree": 0}, "mean_difference": -0.01, "mean_absolute_difference_as_percent_of_the_mean_size": 5.7, "mean_absolute_difference_in_changes_between_members_as_percent_of_their_mean_size": 6.9}, "HISS against HSE06": {"on_each_member's_sign": {"disagree": 0}, "on_each_pair's_order": {"disagree": 0}, "mean_difference": 0.0, "mean_absolute_difference_as_percent_of_the_mean_size": 0.0, "mean_absolute_difference_in_changes_between_members_as_percent_of_their_mean_size": 0.0}, "r²SCAN against HSE06": {"on_each_member's_sign": {"disagree": 0}, "on_each_pair's_order": {"disagree": 0}, "mean_difference": -0.02, "mean_absolute_difference_as_percent_of_the_mean_size": 11.4, "mean_absolute_difference_in_changes_between_members_as_percent_of_their_mean_size": 13.8}}}, {"quantity": "the classical barrier to capturing a hole, in eV, where the level is in the gap and the curves give one under 2.5", "methods_and_checks": ["DFT, in supercells of 120 to 224 sites, with the screened hybrid HSE06, r²SCAN with 1/ε∞ of exact exchange (DD-r²SCAN), the middle-range hybrid HISS and plain r²SCAN. Each has its own band edges and its own curves, along the line between the two charges' minima. A small v is a vacancy. These missed their lab check: half of 16 in HSE06 were 0.12 to 2.3 eV where the measured activation energy is under 0.09, so a high one doesn't show that the real capture is slow."], "members": [{"member": "(+1/0)", "note": "Its own record has further notes."}, {"member": "(0/-1)", "note": "HSE06's, DD-r²SCAN's and HISS's rest on an extended curve."}]}]}